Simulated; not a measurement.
{"material": "amorphous Ta₅₆Mg₂₆Hf₁₁Zr₇ oxide", "family": "amorphous high-κ oxides", "design": {"base": "Ta", "second": "Mg", "second_percent": 26, "third": "Hf", "third_percent": 11, "fourth": "Zr", "fourth_percent": 7, "nitrogen": 0}, "nominal_atomic_percent": {"Hf": 3.64, "Mg": 8.61, "O": 66.89, "Ta": 18.54, "Zr": 2.32}, "method": "The learned potential PET-MAD-S 1.6 cooled 6 melts of about 97 atoms (starting temperature 3900 to 4400 K) at 85 to 97 K/ps, with its pressure corrected to DFT's, to 45% of their starting temperature, and then to 300 K in a few ps. r²SCAN+rVV10 then relaxed each glass's atoms and volume at 0 K. Springs kept the hot anions from pairing. So fast a quench leaves more disorder than a real glass has, and the composition may really crystallise or unmix. VASP then calculated the cells in r²SCAN+rVV10 at one k-point, without spin. A cell counts as relaxed if no force is over 0.15 eV/Å. A learned potential proposes how the ions follow a strain or a field, and directions in which it slides are pinned. That can leave one cell's modulus a fifth too high. The moduli are Voigt's averages, an upper bound. Neighbours are counted within 1.32 times the cation's usual distance to its three nearest anions, and their means are over the cations. The mean bond length averages each kind of bond's median. The formation energy is from the elements' crystals and molecules, whose runs had their own cutoff and k-meshes, with no correction. The electrons' responses are plain r²SCAN's. The spectrum is of independent electrons on a finer mesh, with the empty bands raised by HSE06's shift. Tauc's line is fitted where α is 30,000 to 200,000 per cm, and no gap is given where it ends well below the cells' lowest transitions. The index is at 633 nm, from ε∞ in a finite field, with that spectrum's dispersion.", "check_against_measurements": {"summary": "Against measurements on dense films and bulk glasses of oxides and oxynitrides, this method's mean error, and its root-mean-square error in a change, were: density 1% low and 5% (45 cases); Young's modulus 18% low and 21% (29 cases); index 1% high and 3% (34 cases); dielectric constant κ 3% low and 37% (76 cases); Tauc gap 13% low and 23% (31 cases, and 1 with no value). Over amorphous materials of all sorts, they were 1% high and 2% for 50 bond lengths, and 1% high and 13% for 53 coordination numbers. No formation energy or thermal conductivity was compared.", "properties": {"density": {"bar": "met", "least_change_taken_as_resolved": "12%"}, "Young's modulus": {"bar": "missed, with an error in a change of 21% (23% among films), against a bar of 11% and 64% for predicting no change", "least_change_taken_as_resolved": "26%"}, "refractive index": {"bar": "missed, with an error in a change of 4.1% among films, against a bar of 3.5% and 19% for predicting no change", "least_change_taken_as_resolved": "7%"}, "dielectric constant κ": {"bar": "missed, with an error in a change of 37% (45% among films), against a bar of 15% and 90% for predicting no change", "least_change_taken_as_resolved": "57%"}, "Tauc gap": {"bar": "missed, with an error in a change of 23%, against a bar of 9% and 39% for predicting no change", "least_change_taken_as_resolved": "26%"}, "mean bond length": {"bar": "missed, with an error in a change of 2.7% among films, against a bar of 2% and 22% for predicting no change", "least_change_taken_as_resolved": "4%"}, "mean coordination number": {"bar": "missed, with an error in a change of 13% (15% among films), against a bar of 10% and 69% for predicting no change", "least_change_taken_as_resolved": "17%"}}}, "density_g_per_cm3": {"mean": 7.115, "standard_error": 0.083, "cells": 6}, "youngs_modulus_gpa": {"mean": 107.281, "standard_error": 4.748, "cells": 6}, "refractive_index": {"mean": 2.033, "standard_error": 0.016, "cells": 4}, "static_dielectric_constant": {"mean": 17.056, "standard_error": 1.095, "cells": 4}, "tauc_gap_ev": {"mean": 4.917, "standard_error": 0.03, "cells": 4}, "mean_coordination": {"mean": 5.658, "standard_error": 0.032, "cells": 6}, "mean_bond_length_angstrom": {"mean": 2.016, "standard_error": 0.005, "cells": 6}, "formation_energy_ev_per_atom": {"mean": -3.152, "standard_error": 0.004, "cells": 6}, "reuss_lower_bound_on_youngs_modulus_gpa": 93.06, "neighbours": {"Hf": {"O": {"number": 6.429, "median_distance_angstrom": 2.112}}, "Mg": {"O": {"number": 5.08, "median_distance_angstrom": 2.041}}, "O": {"Hf": {"number": 0.346, "median_distance_angstrom": 2.112}, "Mg": {"number": 0.651, "median_distance_angstrom": 2.041}, "Ta": {"number": 1.569, "median_distance_angstrom": 1.967}, "Zr": {"number": 0.233, "median_distance_angstrom": 2.132}}, "Ta": {"O": {"number": 5.667, "median_distance_angstrom": 1.967}}, "Zr": {"O": {"number": 6.5, "median_distance_angstrom": 2.132}}}, "spectrum": {"note": "Near and below the gap it includes the defect states that so fast a quench leaves.", "photon_energy_ev": [3.9, 4.4, 4.9, 5.4, 5.9, 6.4, 6.9, 7.4, 7.9], "epsilon_2": [0.0, 0.002, 0.058, 0.533, 2.002, 3.587, 4.593, 4.98, 4.886]}, "notes_on_the_results": {"remarks": ["HSE06's highest filled and lowest empty levels at Γ, which may be a defect's, lie 4.85, 4.42, 4.98, 4.49 eV apart in the cells. It puts the six levels on each side of the gap 1.07 eV further apart, on average, than r²SCAN does.", "Tauc's line is fitted to the cells' mean r²SCAN spectrum of independent electrons, raised by that much, where α is 30,000 to 200,000 cm⁻¹. α first reaches 10,000 cm⁻¹ at 5.00 eV and 100,000 cm⁻¹ at 5.60 eV.", "The cells' own indices are 2.052, 1.992, 2.022, 2.064, and those cells' mean density is 7.131 g/cm³."]}, "run_times": ["melt and quench on the learned potential PET-MAD-S 1.6 (with VASP's single points, to correct its pressure), 6 runs (96 to 99 atoms): 6,625 to 8,419 s each on 4 vCPUs (AMD EPYC).", "r²SCAN+rVV10 relaxation in VASP, 6 runs (96 to 99 atoms): 313 to 2,900 s each on 16 vCPUs (AMD EPYC, Intel Xeon).", "r²SCAN response to a field in VASP, 4 runs (96 to 99 atoms): 1,175 to 2,029 s each on 16 vCPUs (AMD EPYC).", "r²SCAN+rVV10 force constants in VASP, 4 runs (96 to 99 atoms): 598 to 716 s each on 16 vCPUs (AMD EPYC).", "r²SCAN+rVV10 elastic constants in VASP, 6 runs (96 to 99 atoms): 739 to 2,180 s each on 16 vCPUs (AMD EPYC, Intel Xeon).", "HSE06 levels in VASP, 4 runs (96 to 99 atoms): 167 to 270 s each on 16 vCPUs (AMD EPYC, Intel Xeon).", "r²SCAN optical spectrum in VASP, 4 runs (96 to 99 atoms): 530 to 951 s each on 16 vCPUs (AMD EPYC, Intel Xeon)."]}